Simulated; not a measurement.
{"formula": "C7H9BO3", "space_group": "P2_1/c", "property": "Bader charges", "method": {"name": "r²SCAN+rVV10, with Bader's analysis of the density", "program": "our DFT code", "known_error": "In our tests on over 100 crystals, our DFT code's and VASP's mean charges of an element differed by 0.01 e in the median, and by about 0.3 e at most, in perchlorates, where our DFT code's match a calculation with all the electrons."}, "notes": ["Sites are numbered by element in the order of the structure's list, and are given only where an element's atoms differ by 0.05 e or more.", "A Bader charge is not an oxidation state: in a salt it's usually smaller, and in an alloy it also counts how the atoms share the space.", "Our own script averages the atoms' charges, and gives any maximum of the density on a bond between two like atoms of a non-metal or metalloid to those atoms.", "The remaining notes are on the crystal's structure and ground state.", "In a crystal of molecules, the gap in r²SCAN+rVV10 was typically 35 to 45% narrower than by G₀W₀ in our tests."], "caution": "The crystal's structure or ground state is in some doubt; see the notes after the results.", "structure": {"cell": {"a": 10.546, "b": 4.973, "c": 14.004, "beta": 113.33}, "sites": [["C", "4e", 0.0346, 0.2493, 0.102], ["C", "4e", 0.157, 0.2154, 0.3179], ["C", "4e", 0.1843, 0.0267, 0.2546], ["C", "4e", 0.2225, 0.1912, 0.4253], ["C", "4e", 0.275, 0.6856, 0.7999], ["C", "4e", 0.3132, 0.5199, 0.9727], ["C", "4e", 0.3372, 0.7076, 0.9068], ["H", "4e", -0.0015, 0.2208, 0.0184], ["H", "4e", 0.0535, 0.7461, 0.3756], ["H", "4e", 0.0874, 0.0569, 0.6238], ["H", "4e", 0.0871, 0.119, 0.7842], ["H", "4e", 0.2009, 0.1575, 0.9729], ["H", "4e", 0.2948, 0.6677, 0.2503], ["H", "4e", 0.3788, 0.1665, 0.1301], ["H", "4e", 0.4067, 0.6251, 0.4402], ["H", "4e", 0.4949, 0.6983, 0.7074], ["B", "4e", 0.3858, 0.5531, 0.0926], ["O", "4e", 0.1269, 0.0326, 0.149], ["O", "4e", 0.397, 0.1544, 0.6608], ["O", "4e", 0.4374, 0.7004, 0.6325]], "relaxed_in": "r²SCAN+rVV10", "starting_structure": "a measured one from the Crystallography Open Database"}, "values": {"mean_charges_e": {"C": 0.01, "H": 0.18, "B": 2.3, "O": -1.35}, "charges_of_unlike_sites_e": {"C1": 0.44, "C2": -0.03, "C3": 0.49, "C4": -0.05, "C5": -0.03, "C6": -0.68, "C7": -0.05, "H1": 0.06, "H2": 0.05, "H3": 0.04, "H4": 0.06, "H5": 0.04, "H6": 0.07, "H7": 0.64, "H8": 0.07, "H9": 0.64, "O1": -1.17, "O2": -1.44, "O3": -1.45}, "mean_basin_volumes_Å3": {"C": 10.3, "H": 5.0, "B": 2.1, "O": 16.3}}, "ground_state": {"method": "r²SCAN+rVV10", "program": "our DFT code", "energy_above_hull_meV_per_atom": 189, "magnetic_order": "none"}, "notes_on_the_results": {"notes": ["The remaining notes are on the crystal's structure and ground state.", "Its volume ends 9% smaller and its cell's a ends 6% shorter than in the measured structure from which it began. The calculation leaves out thermal and zero-point expansion."]}, "run_times": {"this_property": ["Our DFT code, r²SCAN+rVV10 single point with Bader charges (80 atoms, 60 k-points): 68 s on 16 vCPUs (Intel Xeon)."]}}